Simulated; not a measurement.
{"title": "On bare anatase TiO₂(101), one Ti atom takes 2 CF₃COO", "sort": "removal by an acid", "process": "A model of a step in thermal atomic layer etching. Materials and reagents are varied systematically, so this pair needn't be a known or workable etch.", "surface": "bare anatase TiO₂(101). The reacting atom is one of the top Ti atoms, chosen for its low coordination. It starts with 5 O as neighbours.", "notation": "Each energy is that of its equation's right side less the left, so it's negative where energy is released. What isn't in square brackets is a gas.", "series": [{"series": "On oxides, a metal atom takes 2 CF₃COO", "what_changes": "the surface", "here": "bare anatase TiO₂(101)"}, {"series": "On bare anatase TiO₂(101), one Ti atom takes 2 of an anionic ligand", "what_changes": "the ligand", "here": "CF₃COO"}, {"series": "On bare anatase TiO₂(101), one Ti atom takes one CF₃COO after another", "what_changes": "their number", "here": 2}], "method": {"slab": "The slab was cut from the bulk crystal, with 4 corrugated layers, of which the lowest is held. Its back is bare and relaxed. For this record DFT relaxed all but the 48 held atoms of the slab's 192 (Ti₆₄O₁₂₈), in a periodic cell of 12.73 by 12.73 Å at 107° (1.55 nm²) that is 32.5 Å high.", "dft": "Plane-wave PAW DFT in our DFT code, with a cutoff of 570 eV (around which the plane waves fade out), the Γ point alone, Gaussian smearing of 0.02 eV and a dipole correction. Each gas is one molecule in a box, at the same cutoff. Structures were converged on r²SCAN+rVV10's own forces, to 0.03 eV/Å unless a doubt says otherwise, by our optimiser, in which a learned potential only chooses the next point. Each energy is then a single point with a search for lower electronic states, magnetic ones included. The values in HSE06-D3(BJ), rev-vdW-DF2, RPBE and ωB97M-V are such single points on r²SCAN+rVV10's structures, and not those methods' own minima or saddles. RPBE has no dispersion term, so can put a state that dispersion binds, as it does a large adsorbed molecule, far too high.", "search": "Each changed surface was searched with the potential PET-MAD-S 1.6, learned from r²SCAN without spin, with D3(BJ) added, in 432 relaxations from random starts, short hot dynamics, ligands placed anew, hops of anions and hops of protons. Only forms in which every ligand is whole and bonded to the reacting atom, and no other metal atom has moved by over 1.6 Å, were counted. Those counts include a deeper search, from new starts and with more moves of anions, for the surface with 1 CF₃COO on its Ti atom and 1 H on its O atoms and the surface with 2 CF₃COO on its Ti atom and 2 H on its O atoms. More starts were then made from these states' forms and their relatives' (with other ligands, or more or fewer, on this slab or a like one), and most were first relaxed and ranked with a second learned potential. Such a start led DFT to the given form of [the surface with 2 CF₃COO on its Ti atom and 2 H on its O atoms]. This record's counts and times leave out that ranking, and the starts that weren't kept. Molecules' shapes and spins were searched with the learned potential OrbMol-v2. DFT relaxed the lowest one or few of each, and its own lowest is given. A lower form may exist."}, "known_errors": ["This sort missed our check against whether acetylacetone etches oxide powders continuously, a little or not at all, which tests only an order. Over 9 cases, the energy of an atom's whole removal from one flat face in r²SCAN+rVV10 put 7 of 20 like pairs (35%) in the measured order, where the mark was 75% and chance gives 50%. So these energies alone don't tell which oxides an acid etches. No other acid was tested. Split afterwards, 4 of 6 pairs of one valence were right, but only 3 of the other 14. The likely reason is that these energies lack the entropy of the gas that is used up, and so favour a metal that takes more ligands.", "A search with twice the effort and another seed led DFT to a form of one of the changed surfaces over 0.1 eV lower in 11 of 46 repeated cases (by up to 1.33 eV). Those repeats were made without any deeper search. On halides, slabs with 1.5 to 2.1 times the atoms changed 12 cases' energies by 0.076 eV on average (2.1% of their mean size), and by at most 0.22. VASP, on the same structures and where it found the same total moments, changed 26 cases' energies by 0.035 eV on average (1.3% of their mean size), and by at most 0.18. A finer k-mesh changed 24 cases' energies by 0.007 eV on average (0.2% of their mean size), and by at most 0.08.", "With two or more ligands on the atom, one search alone can miss a far lower form. ", "Molecules and crystals passed our check of the changes between like cases, against measured or tabulated enthalpies, which include the vibrations that these energies lack. r²SCAN+rVV10's mean errors, with their shares of the enthalpies' mean size, were 0.17 eV (5%) for 19 sublimations of halides, 0.10 eV (9%) for 13 gaseous dimers and adducts, 0.31 eV (33%) for 9 gas reactions that each exchange two to four F for Cl (half of it from InF₃ alone) and 0.33 eV (35%) for 4 reactions that form gaseous acetylacetonates. In the first two groups its values mostly lie above the enthalpies. On r²SCAN+rVV10's structures the four shares were 4, 8, 50 and 52% in HSE06-D3(BJ); 11, 10, 39 and 46% in rev-vdW-DF2; 43, 42, 41 and 53% in RPBE; 4, 5, 35 and 24% in ωB97M-V.", "Energies are electronic ones, extrapolated to no smearing, with no zero-point, thermal or entropy terms and no spin–orbit coupling. They hold for this slab and coverage, and the slab's size wasn't varied for this case.", "These are differences between minima. No barrier was calculated, nor any decomposition of the ligands, and each gas is the one written molecule, though some would condense or form larger ones."], "values": [{"quantity": "energy to take up the last ligand from its acid", "definition": "[the surface with 1 CF₃COO on its Ti atom and 1 H on its O atoms] + CF₃COOH → [the surface with 2 CF₃COO on its Ti atom and 2 H on its O atoms]", "eV": {"r²SCAN+rVV10": -1.48, "HSE06-D3(BJ)": -1.29, "rev-vdW-DF2": -1.21, "RPBE": -0.17, "ωB97M-V": -1.43}, "agreement": "The 4 methods with dispersion agree on the sign, and span 0.27 eV, or 18% of r²SCAN+rVV10's value. RPBE, without dispersion, has the same sign as r²SCAN+rVV10."}], "notes": ["With 2 CF₃COO, 1 of the surface's own O has changed site. That state's energy includes this, on which the methods can differ much."], "states": {"about": "All of these are r²SCAN+rVV10's, unless a key names another method. An atom's number is its place in the cell, and a bonded neighbour is any atom within about 1.3 times the sum of the covalent radii. A slab's gap and edges are those of the whole thin slab at its k-points, surface states and underside included, so they aren't the material's own. The dipole is the whole cell's, and is positive where its positive end is on top. Numbers differ from state to state. Positions are those of the reacting atom, its ligands and their bonded neighbours, or of the atoms around a vacancy, with the vacuum along +z.", "each": [{"state": "the starting surface", "formula": "Ti₆₄O₁₂₈", "bonded_neighbours_Å": {"Ti181": "O149 1.77, O189 1.82, O173 1.97, O175 1.97, O164 2.03"}, "bonds_that_tie_it_to_the_surface_Å": {"Ti181": [1.77, 1.82, 1.97, 1.97, 2.03]}, "bader_charges_e": {"Ti181": 2.29}, "gap_eV": {"r²SCAN+rVV10": 2.84, "HSE06-D3(BJ)": 3.98}, "band_edges_from_the_vacuum_eV": {"r²SCAN+rVV10": {"highest_filled": -7.83, "lowest_empty": -4.99}, "HSE06-D3(BJ)": {"highest_filled": -8.55, "lowest_empty": -4.58}}, "dipole_e_Å": 0.01, "positions_Å": "O149 4.03 8.75 16.42; O164 6.37 7.03 17.39; O173 4.08 6.37 18.14; O175 6.32 9.41 18.14; Ti181 4.79 8.19 17.92; O189 3.51 9.14 18.80"}, {"state": "the surface with 1 CF₃COO on its Ti atom and 1 H on its O atoms", "formula": "Ti₆₄C₂HO₁₃₀F₃", "other_starts_relaxed_by_dft_lie_higher_by_eV": [0.04, 0.15, 0.19], "bonded_neighbours_Å": {"Ti181": "O189 1.81, O149 1.88, O173 1.97, O175 1.98, O200 2.10, O164 2.10", "H193": "O188 0.97"}, "bonds_that_tie_it_to_the_surface_Å": {"Ti181": [1.81, 1.88, 1.97, 1.98, 2.1]}, "ligands'_bonds_to_metal_atoms_Å": ["CF₃COO: O194–Ti183 2.09, O200–Ti181 2.10"], "rise_from_its_starting_place_Å": 0.18, "bader_charges_e": {"Ti181": 2.35, "O194": -1.23, "O200": -1.24, "sum over the ligands": -0.72}, "gap_eV": {"r²SCAN+rVV10": 2.85, "HSE06-D3(BJ)": 3.98}, "dipole_e_Å": -0.19}, {"state": "the surface with 2 CF₃COO on its Ti atom and 2 H on its O atoms", "formula": "Ti₆₄C₄H₂O₁₃₂F₆", "other_starts_relaxed_by_dft_lie_higher_by_eV": [0.54, 0.54, 0.62], "bonded_neighbours_Å": {"Ti181": "O164 1.84, O149 1.86, O175 1.91, O173 1.97, O201 2.01, O202 2.50", "H193": "O189 0.97", "H194": "O189 0.97"}, "bonds_that_tie_it_to_the_surface_Å": {"Ti181": [1.84, 1.86, 1.91, 1.97]}, "ligands'_bonds_to_metal_atoms_Å": ["CF₃COO: O195–Ti183 2.14, O201–Ti181 2.01", "CF₃COO: O202–Ti157 2.12, O202–Ti181 2.50, O208–Ti182 2.19"], "rise_from_its_starting_place_Å": 0.07, "bader_charges_e": {"Ti181": 2.34, "O195": -1.22, "O201": -1.22, "O202": -1.26, "O208": -1.23, "sum over the ligands": -1.43}, "gap_eV": {"r²SCAN+rVV10": 2.82, "HSE06-D3(BJ)": 3.96}, "band_edges_from_the_vacuum_eV": {"r²SCAN+rVV10": {"highest_filled": -7.99, "lowest_empty": -5.17}, "HSE06-D3(BJ)": {"highest_filled": -8.75, "lowest_empty": -4.78}}, "dipole_e_Å": -0.17, "positions_Å": "O149 3.83 8.84 16.62; Ti157 2.32 9.99 17.17; O164 6.25 7.11 17.35; O173 4.02 6.43 18.15; O175 6.20 9.53 17.62; Ti181 4.90 8.19 17.99; Ti182 -0.51 9.71 18.14; Ti183 6.97 11.28 18.09; O189 3.33 4.48 20.01; H193 4.07 5.02 20.33; H194 3.69 3.58 19.92; O195 7.03 10.22 19.95; C196 6.44 9.23 20.39; C197 6.86 8.75 21.80; F198 6.63 7.45 21.97; F199 8.15 8.99 22.02; F200 6.15 9.43 22.71; O201 5.50 8.54 19.87; O202 2.84 9.12 19.03; C203 1.93 8.89 19.91; C204 2.46 8.26 21.22; F205 1.47 7.89 22.02; F206 3.22 7.19 20.97; F207 3.21 9.16 21.86; O208 0.73 9.15 19.84"}, {"state": "CF₃COOH", "formula": "C₂HO₂F₃", "bonded_neighbours_Å": {"H1": "O2 0.97"}, "bader_charges_e": {"H1": 0.61, "O8": -1.18}}]}, "run_times": ["r²SCAN+rVV10 relaxation in our DFT code, with the learned potential PET-MAD choosing the steps, 9 runs (192 to 208 atoms): 89 to 556 s each on 16 vCPUs (AMD EPYC, AMD EPYC 9755, Intel Xeon).", "r²SCAN+rVV10 single point in our DFT code, with a search for lower electronic states, 9 runs (192 to 208 atoms): 290 to 1,144 s each on 16 vCPUs (AMD EPYC, AMD EPYC 9755, Intel Xeon, Intel Xeon Platinum 8488C).", "search for low forms with the learned potential PET-MAD and D3(BJ), 6 runs (195 to 208 atoms): 2,236 to 7,698 s each on 16 vCPUs (AMD EPYC, Intel Xeon).", "search for low forms with the learned potential PET-MAD and D3(BJ) (192 atoms): 4,160 s on 32 vCPUs (AMD EPYC).", "rev-vdW-DF2 single point in our DFT code, with a search for lower electronic states, 3 runs (192 to 208 atoms): 201 to 236 s each on 16 vCPUs (AMD EPYC, AMD EPYC 9755).", "RPBE single point in our DFT code, with a search for lower electronic states, 3 runs (192 to 208 atoms): 111 to 235 s each on 16 vCPUs (AMD EPYC, AMD EPYC 9755, Intel Xeon).", "HSE06-D3(BJ) single point in our DFT code, with a search for lower electronic states (192 atoms): 30 s on one H200.", "ωB97M-V single point in our DFT code, with a search for lower electronic states (192 atoms): 55 s on one H200.", "HSE06-D3(BJ) single point in our DFT code, with a search for lower electronic states (200 atoms): 1,523 s on 16 vCPUs (AMD EPYC 9755).", "a run of our DFT code that needed more memory (200 atoms): 2,181 s on 16 vCPUs (Intel Xeon).", "ωB97M-V single point in our DFT code, with a search for lower electronic states (200 atoms): 2,895 s on 32 vCPUs (AMD EPYC 9755).", "HSE06-D3(BJ) single point in our DFT code, with a search for lower electronic states (208 atoms): 30 s on one H100.", "ωB97M-V single point in our DFT code, with a search for lower electronic states (208 atoms): 87 s on one H100.", "search for a molecule's low forms with the learned potential OrbMol-v2 (8 atoms): 22 s on 8 vCPUs (AMD EPYC).", "r²SCAN+rVV10 relaxation of a molecule in our DFT code, with the learned potential OrbMol-v2 choosing the steps (8 atoms): 20 s on 16 vCPUs (AMD EPYC).", "r²SCAN+rVV10 single point of a molecule in our DFT code, with a search for lower electronic states (8 atoms): 38 s on 8 vCPUs (AMD EPYC).", "rev-vdW-DF2 single point of a molecule in our DFT code, with a search for lower electronic states (8 atoms): 27 s on 8 vCPUs (AMD EPYC).", "RPBE single point of a molecule in our DFT code, with a search for lower electronic states (8 atoms): 14 s on 8 vCPUs (AMD EPYC).", "HSE06-D3(BJ) single point of a molecule in our DFT code, with a search for lower electronic states (8 atoms): 15 s on one H200.", "ωB97M-V single point of a molecule in our DFT code, with a search for lower electronic states (8 atoms): 19 s on one H200."]}